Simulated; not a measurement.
{"formula": "La4SnSbS2", "space_group": "P2/m", "property": "Mössbauer parameters", "of": {"nucleus": "121Sb"}, "method": {"name": "r²SCAN+rVV10", "program": "dft", "known_error": "In our tests its isomer shifts missed 16 measured ones by 0.5 mm/s on average, and its quadrupole couplings missed 83 measured ones of various elements, three of them Sb's, by 10% in the median."}, "notes": ["The parameters are for atoms at rest. Velocities are for the γ ray of 37.13 keV. The coupling is eQVzz, for the ground level's tabulated quadrupole moment Q of −543 mb (Stone, IAEA, INDC(NDS)-0833, 2021).", "The isomer shift is against InSb, from the density at the nucleus by a straight line that is fitted to the measured shifts of 16 sites. In our tests that line put InSb itself at +0.47 mm/s, and not at zero. How well it ranks similar crystals hasn't been tested.", "Spin–orbit coupling is left out, which can move the gradients at and beside Sn and Sb. In our tests it moved some heavy elements' by next to nothing, and Bi's in Bi₂Se₃ by over half."], "structure": {"cell": {"a": 7.671, "b": 4.427, "c": 7.548, "beta": 109.74}, "sites": [["La", "2m", 0.2426, 0, 0.7333], ["La", "2n", 0.2541, 0.5, 0.2661], ["Sn", "1a", 0, 0, 0], ["Sb", "1e", 0.5, 0.5, 0], ["S", "1f", 0, 0.5, 0.5], ["S", "1g", 0.5, 0, 0.5]], "relaxed_in": "r²SCAN+rVV10", "starting_structure": "a guess, made by putting other elements into a known structure and scaling its cell"}, "values": {"sites": {"Sb": {"isomer_shift_mm_per_s": 1.12, "quadrupole_coupling_mm_per_s": -1.16, "Vzz_1e21_V_per_m2": 2.65, "asymmetry": 0.43, "Vzz_axis": "at 52° to its shortest bond (to La)"}}}, "ground_state": {"method": "r²SCAN+rVV10", "program": "dft", "energy_above_hull_meV_per_atom": 57, "magnetic_order": "none"}, "notes_on_the_results": {"notes": ["By Löwdin's projections, Sb's valence shell holds 1.51 s and 3.84 p electrons, of which the p orbital along the axis of Vzz holds 1.29 electrons, and the two across it 1.28 each on average. These counts move charge from anions to cations, so they compare only between sites with like neighbours, and to about 0.03 electron. In our tests an imbalance of under 0.2 electron followed the gradient poorly. In a few test crystals an s electron was worth about −19 mm/s of shift, and a p electron +1."]}, "run_times": {"this_property": ["r²SCAN+rVV10 single point with electric field gradients, 2 runs (8 atoms): 11 s (840 k-points) and 38 s (1,764 k-points) on 16 vCPUs.", "r²SCAN+rVV10 single point (8 atoms, 384 k-points): 9 s on 16 vCPUs (AMD EPYC).", "Together these used 15 vCPU-minutes."]}}